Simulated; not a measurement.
{"formula": "La3N2", "space_group": "P-3m1", "property": "electric field gradients and quadrupole couplings", "method": {"name": "r²SCAN+rVV10", "program": "dft", "known_error": "In our tests on 74 crystals, none a known magnet or with a U, 83 quadrupole couplings lay typically 10% from the measured ones, but small ones can be far off, and in four salts with nearly degenerate d orbitals Fe's Mössbauer splittings were mostly 1.6 to 3 times too large."}, "notes": ["The gradients are for atoms at rest. Vzz is the tensor's principal value of largest size. A coupling is the size of eQVzz/h, for the isotope's tabulated quadrupole moment Q (Stone, IAEA, INDC(NDS)-0833, 2021). A site's number counts its element's sites in the structure's order.", "The gradients are those of the magnetic state, whose order, uneven filling of the orbitals or slight distortion can give a site a gradient or an asymmetry that the structure's symmetry forbids. Where it makes a site's atoms differ, the largest is given. An NQR line leaves out the hyperfine field of that order, which would split it."], "caution": "Some of these results are doubtful; see the notes after them.", "structure": {"cell": {"a": 3.715, "c": 9.617}, "sites": [["La", "1a", 0, 0, 0], ["La", "2d", "1/3", "2/3", 0.3018], ["N", "2d", "1/3", "2/3", 0.8284]], "relaxed_in": "r²SCAN+rVV10", "starting_structure": "a calculated one from the Open Quantum Materials Database"}, "values": {"sites": {"La1": {"Vzz_1e21_V_per_m2": -3.62, "asymmetry": 0.0, "isotope": "139La", "quadrupole_coupling_size_MHz": 18.0, "highest_NQR_line_MHz": 3.86}, "La2": {"Vzz_1e21_V_per_m2": -2.25, "asymmetry": 0.0, "isotope": "139La", "quadrupole_coupling_size_MHz": 11.2, "highest_NQR_line_MHz": 2.4}, "N": {"Vzz_1e21_V_per_m2": 0.4, "asymmetry": 0.0, "Vzz_axis": "along c", "isotope": "14N", "quadrupole_coupling_size_MHz": 0.199, "highest_NQR_line_MHz": 0.149}}}, "ground_state": {"method": "r²SCAN+rVV10", "program": "dft", "energy_above_hull_meV_per_atom": 3, "magnetic_order": "ferromagnetic", "kind_of_order_is_decided_in_this_method": false}, "notes_on_the_results": {"notes": ["By Löwdin's projections, N's p orbital along the axis of Vzz holds 1.36 electrons, and the two across it 1.36 each on average. These counts move charge from anions to cations, so they compare only between sites with like neighbours, and to about 0.03 electron. In our tests an imbalance of under 0.2 electron followed the gradient poorly.", "At La1 and La2, a coarser mesh of k-points may change the gradient by up to a quarter, or by 0.04 × 10²¹ V/m² where it is small.", "The remaining notes are on the crystal's structure and ground state.", "The magnetic order is undecided, since a rougher run with opposed spins, which are slight within the atomic spheres, ended near or below parallel spins and wasn't followed up. DFT often gives a metal weak moments that the real one lacks, so this one's may not be real."]}, "run_times": {"this_property": ["r²SCAN+rVV10 single point with electric field gradients, 2 runs (5 atoms, spin-polarised): 25 s (2,023 k-points) and 45 s (3,888 k-points) on 16 vCPUs (AMD EPYC).", "r²SCAN+rVV10 single point (5 atoms, 845 k-points, spin-polarised): 35 s on 4 vCPUs (AMD EPYC).", "Together these used 21 vCPU-minutes."]}}